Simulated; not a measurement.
{"formula": "HgP2", "space_group": "R3m", "property": "Seebeck coefficient against doping and temperature", "of": {"carriers": "holes"}, "method": {"name": "Boltzmann equation at a constant relaxation time, on r²SCAN's bands with spin–orbit coupling and without rVV10", "program": "The DFT code and BoltzTraP2 26.3.1", "known_error": "In our tests on 18 doped crystals with gaps under 1 eV in r²SCAN, it missed 76 measured coefficients by 24 μV/K in the median, and nine in ten by under 100."}, "notes": ["BoltzTraP2 interpolated the bands from 600 k-points that symmetry leaves distinct, and misses further points near the edges by about 1 meV.", "Each mass is that of one parabolic band with as many holes and the same conductivity or Seebeck coefficient. Those are of the holes alone, and count the undoped crystal's own among them.", "The values without an axis are for grains of all orientations side by side.", "While one sign of carrier conducts, the coefficient depends on how the relaxation time changes with energy, and not on its length. The second set of values has scattering in proportion to the density of states, which in doped crystals missed measurements by more, nearly always falling short, and sometimes had the wrong sign.", "Doping only moves the Fermi level in the static crystal's bands, which is crude at 10²¹ per cm³. Phonon drag and polarons are left out, and whether the crystal can be so doped or so heated isn't calculated.", "The remaining notes are on the crystal's structure and ground state.", "Without spin–orbit coupling, a narrow gap in r²SCAN+rVV10 of a compound of Sb, Te, Hg or Tl can be too wide as well as too narrow."], "caution": "Some of these results are doubtful; see the notes after them.", "values": {"net_doping_per_cm3": [1e+18, 1e+19, 1e+20, 1e+21], "seebeck_coefficient_microvolt_per_K": {"300 K": [721, 522, 325, 135], "600 K": [448, 583, 389, 190], "900 K": [-91, 232, 408, 215]}, "seebeck_coefficient_with_scattering_by_density_of_states_microvolt_per_K": {"300 K": [714, 516, 321, 134], "600 K": [-254, 546, 391, 195], "900 K": [-327, -178, 382, 224]}, "seebeck_coefficient_by_axis_microvolt_per_K": {"a": {"300 K": [718, 520, 322, 129], "600 K": [466, 575, 381, 182], "900 K": [-81, 239, 400, 206]}, "c": {"300 K": [778, 580, 386, 220], "600 K": [308, 656, 467, 257], "900 K": [-146, 193, 462, 263]}}, "conductivity_over_relaxation_time_1e18_per_ohm_m_s": {"300 K": [0.047, 0.47, 4.7, 50], "600 K": [0.075, 0.53, 5.3, 56], "900 K": [1.0, 1.1, 5.8, 60]}, "conductivity_over_relaxation_time_by_axis_1e18_per_ohm_m_s": {"a": {"300 K": [0.066, 0.66, 6.6, 69], "600 K": [0.1, 0.72, 7.2, 75], "900 K": [1.3, 1.4, 7.5, 76]}, "c": {"300 K": [0.0071, 0.071, 0.72, 9.7], "600 K": [0.025, 0.15, 1.5, 20], "900 K": [0.48, 0.46, 2.3, 27]}}, "undoped_seebeck_coefficient_microvolt_per_K": {"600 K": -237, "900 K": -128}, "undoped_seebeck_coefficient_with_scattering_by_density_of_states_microvolt_per_K": {"600 K": -522, "900 K": -334}, "undoped_seebeck_coefficient_by_axis_microvolt_per_K": {"a": {"600 K": -208, "900 K": -118}, "c": {"600 K": -397, "900 K": -180}}, "undoped_conductivity_over_relaxation_time_1e18_per_ohm_m_s": {"600 K": 0.067, "900 K": 1.0}, "undoped_conductivity_over_relaxation_time_by_axis_1e18_per_ohm_m_s": {"a": {"600 K": 0.085, "900 K": 1.3}, "c": {"600 K": 0.031, "900 K": 0.5}}, "undoped_carriers_of_each_sign_per_cm3": {"600 K": 3.6e+17, "900 K": 5.9e+18}, "fermi_level_below_the_valence_band_top_eV": {"300 K": [-0.15, -0.09, -0.03, 0.05], "600 K": [-0.35, -0.23, -0.11, 0.03], "900 K": [-0.42, -0.36, -0.2, 0.0]}, "conductivity_mass_in_electron_masses": {"300 K": [0.6, 0.6, 0.6, 0.57], "600 K": [0.53, 0.53, 0.53, 0.5], "900 K": [0.49, 0.49, 0.49, 0.47]}, "seebeck_mass_in_electron_masses": {"300 K": [5.8, 5.8, 5.8, 5.3], "600 K": [4.8, 4.8, 4.8, 4.4], "900 K": [4.0, 4.0, 3.9, 3.6]}, "highest_power_factor_over_relaxation_time_1e10_W_per_m_K2_s": {"300 K": 90, "600 K": 200, "900 K": 280}, "doping_at_that_power_factor_per_cm3": {"300 K": 9e+20, "600 K": 1e+21, "900 K": 1e+21}, "seebeck_coefficient_at_that_power_factor_microvolt_per_K": {"300 K": 144, "600 K": 190, "900 K": 215}, "gap_of_these_bands_eV": 0.67}, "structure": {"cell": {"a": 3.263, "c": 22.164}, "sites": [["Hg", "3a", 0, 0, 0], ["P", "3a", 0, 0, 0.1975], ["P", "3a", 0, 0, 0.4753]], "relaxed_in": "r²SCAN+rVV10", "starting_structure": "a calculated one from the Alexandria database"}, "ground_state": {"method": "r²SCAN+rVV10", "program": "dft", "energy_above_hull_meV_per_atom": 41, "magnetic_order": "none"}, "notes_on_the_results": {"notes": ["The undoped crystal's own electrons and holes change the coefficient by 10 μV/K or more up to 10¹⁸ per cm³ at 600 K and up to 10¹⁹ at 900 K, and the second set's often at heavier doping and lower temperature too. Those values, of which some even have their sign reversed, hang on the gap, and on giving electrons and holes the same relaxation time. r²SCAN usually makes a gap too narrow. HSE06 gives these bands a gap of 0.66 eV.", "The bands have a gap of 0.67 eV, against a gap of 0.72 eV without spin–orbit coupling.", "Within 0.3 eV of their top, the valence bands have maxima at a point near k = (0.36, 0.24, 1.08) (6 valleys, in one spin–orbit branch), at a point near k = (0.37, 0.23, 0.86) (6 valleys, in one spin–orbit branch, 0.01 eV lower) and at a point near k = (0.08, 0.08, 0) (one valley, 0.11 eV lower). Here k is in the reciprocal axes of the conventional cell. Valleys with a barrier of under 15 meV between them count as one. Where the coupling parts the spins, a valley that is named for a point may lie beside it.", "The undoped values hang on the gap, and the coefficient above all on the assumption that electrons and holes have the same relaxation time. At 300 K the gap is too wide for the sums to give them.", "The highest power factor is sought among the dopings of 10¹⁷ to 10²¹ per cm³ that give the coefficient the carriers' own sign, and leave the Fermi level within 0.5 eV of the gap. At 600 and 900 K it is still rising at one of those limits.", "The remaining notes are on the crystal's structure and ground state.", "Another structure of this formula, one built by analogy with a form of CdP₂, in space group Pna2_1, lies 37 meV per atom below the crystal."]}, "run_times": {"this_property": ["r²SCAN single point, 2 runs (3 atoms): 5 s (144 k-points) and 8 s (722 k-points) on 4 vCPUs (AMD EPYC).", "r²SCAN single point with band energies, 2 runs (3 atoms, 432 k-points): 6 s (bands at 63 k-points) and 11 s (bands at 210 k-points) on 4 vCPUs (AMD EPYC).", "r²SCAN+SOC single point with band energies (3 atoms, 338 k-points, bands at 80 k-points): 11 s on 4 vCPUs (AMD EPYC).", "r²SCAN+SOC single point with band energies, 2 runs (3 atoms, 338 k-points): 9 s (bands at 298 k-points) and 9 s (bands at 262 k-points) on 16 vCPUs (AMD EPYC).", "BoltzTraP2, band interpolation and Boltzmann transport (3 atoms, 6 bands, 600 irreducible k-points): 8 s on 4 vCPUs (AMD EPYC).", "BoltzTraP2, band interpolation and search for valleys (3 atoms, 6 bands, 600 irreducible k-points): 7 s on 4 vCPUs (AMD EPYC).", "Together these used 8.5 vCPU-minutes."]}}